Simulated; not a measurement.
{"formula": "Mg3Sn2O7", "space_group": "Cmc2_1", "property": "band gap", "method": {"name": "HSE06, without phonons or spin–orbit coupling, but for the values that name the coupling", "program": "dft"}, "notes": ["HSE06's band edges were sought on its k-mesh, at points where the ground state's bands lie at or near their edges, and where its own levels pointed to a narrower gap. So a place that symmetry doesn't fix is usually taken from those bands, and is only rough.", "The change that spin–orbit coupling makes to the gap is from HSE06 made self-consistent with it.", "Coordinates of k are in the reciprocal axes of the conventional cell."], "values": {"band_gap_eV": 4.24, "gap_type": "indirect", "valence_top_at": "near k = (0.98, 0, 0.2)", "conduction_bottom_at": "Γ", "least_direct_gap_eV": 4.31, "least_direct_gap_at": "Γ", "band_gap_with_spin_orbit_eV": 4.24, "least_direct_gap_with_spin_orbit_eV": 4.31}, "structure": {"cell": {"a": 18.393, "b": 5.312, "c": 5.421}, "sites": [["Mg", "4a", 0, 0.2394, 0], ["Mg", "8b", 0.2002, 0.2651, 0.0958], ["Sn", "8b", 0.1054, 0.2523, 0.5374], ["O", "4a", 0, 0.1225, 0.625], ["O", "8b", 0.077, 0.411, 0.2026], ["O", "8b", 0.1371, 0.0691, 0.8491], ["O", "8b", 0.2075, 0.3806, 0.4626]], "relaxed_in": "r²SCAN", "starting_structure": "a calculated one from the Alexandria database"}, "ground_state": {"method": "r²SCAN", "program": "dft", "energy_above_hull_meV_per_atom": 70, "band_gap_eV": 3.28, "band_gap_with_spin_orbit_eV": 3.28, "magnetic_order": "none"}, "notes_on_the_results": {"on_the_method": {"known_error": "In our tests on crystals other than halides to which it gave 4 to 6 eV, HSE06 missed 14 measured band gaps by 0.4 eV on average, nearly always too narrow, and 28 edges of absorption by as much, either way."}}, "run_times": {"this_property": ["HSE06 single point with band energies, 3 runs (24 atoms): from 21 s (15 k-points, bands at 1 k-point) to 1.7 min (36 k-points, bands at 1 k-point) on 16 vCPUs, summing to 3.0 min.", "HSE06+SOC single point with band energies (24 atoms, 15 k-points, bands at 1 k-point): 1.7 min on 32 vCPUs (AMD EPYC).", "Together these used 1.7 vCPU-hours."]}}